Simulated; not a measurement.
{"formula": "Ca12Al14O33", "space_group": "I-4", "property": "a first look at the phonon spectrum and its stability", "method": {"name": "harmonic phonons in a learned potential, starting from the crystal as relaxed in r²SCAN", "program": "the learned potential PET-OMat", "settings": {"potential": "PET-OMat"}, "run_in": "PET-OMat", "by_quantity": ["standard entropy: PET-OMat, harmonic, on a structure that the potential relaxed and DFT didn't, at 298 K", "heat capacity: PET-OMat, harmonic, at constant volume, on a structure that the potential relaxed and DFT didn't, at 298 K", "highest phonon at Γ without LO–TO splitting: PET-OMat, harmonic, on a structure that the potential relaxed and DFT didn't"], "in_general": "The potential, and not DFT, relaxes the crystal. Force constants come from moving each atom in a supercell. A potential has no electric fields or spins, so the LO–TO splitting is missing. In PET-MAD, 14 of 217 non-magnetic crystals known at room temperature have imaginary modes, and nine in ten of the stable ones' entropies lie within 8% of measured ones (CRC Handbook; Robie and Hemingway, 1995). The potential gives the forces, and no DFT is run. Our own scripts relax the crystal, and find the force constants and frequencies at the calculated wavevectors. phonopy interpolates, and the scripts sum over its modes.", "caveats": ["The real crystal has an extra oxide ion in a sixth of its cages, at random. This is an ordered model of it."]}, "notes": ["Dispersion: the lowest and highest modes' frequencies in cm⁻¹ along three lines from Γ, in the reciprocal axes of the conventional cell, up to the wave that doubles the primitive cell. A point with * is interpolated."], "values": {"has_no_imaginary_phonon_by_a_learned_potential": true, "lowest_optical_phonon_at_Γ_(negative_if_imaginary)_by_a_learned_potential_in_cm⁻¹": 38, "highest_phonon_at_Γ_without_the_LO_shift_by_a_learned_potential_in_cm⁻¹": 897, "lowest_phonon_among_the_waves_that_double_the_cell_(negative_if_imaginary)_by_a_learned_potential_in_cm⁻¹": 57, "most_imaginary_phonon_(negative_or_0_if_there_is_none)_by_a_learned_potential_in_cm⁻¹": 0, "top_of_the_phonon_spectrum_by_a_learned_potential_in_cm⁻¹": 901, "mean_phonon_frequency_by_a_learned_potential_in_cm⁻¹": 399, "ratio_of_the_lowest_phonon_gap's_upper_edge_to_its_lower_(1_if_there_is_no_gap)_by_a_learned_potential": 1.05, "zero-point_energy_by_a_learned_potential_in_meV_per_atom": 74.2, "vibrational_entropy_at_298_K_by_a_learned_potential_in_J/(K·mol_of_atoms)": 17.9, "harmonic_heat_capacity_at_298_K_by_a_learned_potential_in_J/(K·mol_of_atoms)": 18.1}, "structure": {"cell": {"a": 12.002, "c": 11.903}, "sites": [["Ca", "4e", 0, 0, 0.3213], ["Ca", "4f", 0, 0.5, 0.5144], ["Ca", "8g", 0.1113, 0.2468, 0.1227], ["Ca", "8g", 0.1352, 0.7543, 0.6232], ["Al", "2a", 0, 0, 0], ["Al", "2c", 0, 0.5, 0.25], ["Al", "8g", 0.0165, 0.7692, 0.8567], ["Al", "8g", 0.0181, 0.7304, 0.3925], ["Al", "8g", 0.1259, 0.2504, 0.6256], ["O", "2b", 0, 0, 0.5], ["O", "8g", 0.0353, 0.192, 0.7232], ["O", "8g", 0.0373, 0.308, 0.5249], ["O", "8g", 0.058, 0.5972, 0.3411], ["O", "8g", 0.0594, 0.8932, 0.9207], ["O", "8g", 0.0675, 0.3181, 0.9364], ["O", "8g", 0.0691, 0.1938, 0.3068], ["O", "8g", 0.1473, 0.7114, 0.816], ["O", "8g", 0.1534, 0.7797, 0.4273]], "relaxed_in": "r²SCAN", "starting_structure": "a calculated one from the Alexandria database"}, "notes_on_the_results": {"notes": ["Harmonic phonons in the learned potential PET-OMat, which learned PBE, from moving each atom in a supercell at least 12 Å across. The potential itself relaxed the crystal, to 14.96 Å³ per atom, and every value here is for that structure, which DFT didn't relax. The potential has no electric fields, so a polar insulator's LO–TO splitting is missing, and the top of its spectrum may be too low.", "Stability: no mode is imaginary at the wavevectors that were calculated, and the interpolation finds none between them, though it can miss a weak instability to a uniform strain.", "At Γ the optical modes are at 38 (×2), 77, 79 (×2), 104, 120 (×2), 129, 133 (×2), 137, 139, 147 (×2), 151, 151, 152 (×2), 154, 157, 159 (×2), 165, 168, 169 (×2), 170, 174, 176 (×2), 177, 177, 182, 185 (×2), 195 (×2), 199, 201, 206 (×2), 210, 216 (×2), 224, 228 (×2), 230, 231, 238, 239 (×2), 240, 247, 249, 251 (×2), 251, 254 (×2), 258, 261 (×2), 263, 266, 267, 268 (×2), 273, 281 (×2), 282, 285, 292, 295 (×2), 298, 301, 304 (×2), 311, 322, 326 (×2), 332, 335 (×3), 338, 345 (×2), 345, 365, 366 (×2), 374, 374, 385 (×2), 389, 394, 394, 394 (×2), 400, 401 (×2), 406, 416, 421 (×2), 422, 423, 432, 439 (×2), 485 (×2), 494, 498, 501, 519, 542, 550 (×2), 554, 554, 563 (×2), 573, 581 (×2), 586, 592 (×2), 598, 606, 606, 615, 625 (×2), 743, 751 (×2), 753, 784 (×2), 784, 785, 791, 792 (×2), 803 (×2), 810, 819, 820 (×2), 821, 824, 844, 850, 852 (×2), 853, 861, 864 (×2), 882, 885, 894 (×2) and 897 cm⁻¹. The whole spectrum's top is 901 cm⁻¹.", "On the zone's boundary, where a wave doubles the cell, the lowest mode at each point is 57 cm⁻¹ at q = (0, 0, 1). The softest has 84% of its kinetic energy on O and 14% on Ca, and moves the atoms mostly perpendicular to c. O moves furthest. Here q is in the reciprocal axes of the conventional cell.", "Branches, with each element's share of their kinetic energy: 120 from 0 to 453 cm⁻¹ (53% O, 30% Ca, 17% Al); 6 from 476 to 519 cm⁻¹ (58% O, 40% Al); 19 from 535 to 633 cm⁻¹ (53% Al, 45% O); 4 from 743 to 766 cm⁻¹ (61% O, 39% Al); 28 from 780 to 901 cm⁻¹ (74% O, 25% Al). The widest gap between them spans 110 cm⁻¹. The lowest gap runs from 453 to 476 cm⁻¹, and the frequency of its upper edge is 1.05 times that of its lower edge.", "The mean frequency is 399 cm⁻¹. By element it is 207 for Ca, 472 for Al and 438 for O. At 298 K the root-mean-square displacement along one axis, averaged over all directions, is 0.091 Å for Ca, 0.075 Å for Al and 0.109 Å for O.", "The zero-point energy is 74.2 meV per atom, and the vibrational free energy, with it, is 50 meV per atom at 298 K, −31 at 600 K and −192 at 1000 K. At 298 K the entropy is 17.9 and the heat capacity at constant volume 18.1 J/(K·mol of atoms), which is 73% of 3R. These leave out anharmonicity, thermal expansion and any part of the electrons or spins.", "Along (ζ, 0, 0), ζ = 0: 0 (×3), 38 (×2), 77, 79 (×2), 104, 120 (×2), 129, 133 (×2), 137, 139, 147 (×2), 151, 151, 152 (×2), 154, …, 864 (×2), 882, 885, 894 (×2), 897; ζ = 1/2*: 49, 53, 56, 59, 74, 80, 83, 89, 107, 109, 113, 117, 119, 122, 128, …, 881, 886, 891, 895, 899; ζ = 1: 57 (×2), 78, 80 (×2), 96, 99, 99, 105 (×2), 109, 112 (×2), 118 (×2), 122 (×2), 147 (×2), 151, 153 (×2), 156, …, 879, 883, 887, 891 (×2), 892.", "Along (ζ, ζ, 0), ζ = 0: as above; ζ = 1/4*: 29, 40, 44, 52, 59, 78, 81, 86, 106, 109, 115, 121, 126, 127, 130, …, 882, 884, 893, 896, 898; ζ = 1/2*: 46, 55, 65, 67, 73, 74, 86, 91, 97, 112 (×2), 118, 121, 123, 125, 131, …, 880, 881, 893, 897, 901.", "Along (0, 0, ζ), ζ = 0: as above; ζ = 1/2*: 46 (×2), 57 (×2), 77, 78, 81 (×2), 108, 111, 114 (×2), 125, 129 (×2), 136 (×2), 136, 140, 145 (×2), 153 (×2), …, 869 (×2), 882, 888, 892 (×2), 899; ζ = 1: 57 (×2), 78, 80 (×2), 96, 99, 99, 105 (×2), 109, 112 (×2), 118 (×2), 122 (×2), 147 (×2), 151, 153 (×2), 156, …, 879, 883, 887, 891 (×2), 892."]}, "run_times": {"this_calculation": ["The learned potential PET-OMat, relaxation, and finite-displacement phonons in a supercell (118 atoms, 354 displacements): 83 s on 16 vCPUs (AMD EPYC).", "phonopy, phonon spectrum and thermal properties from given force constants (59 atoms): 3 s on 4 vCPUs (AMD EPYC).", "phonopy, phonon dispersion from given force constants (59 atoms): 1 s on 4 vCPUs (AMD EPYC).", "Together these used 22 vCPU-minutes."]}}